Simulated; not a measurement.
{"formula": "TiOSCl6", "space_group": "P-1", "property": "spin–orbit splittings at the band edges", "method": {"name": "r²SCAN with spin–orbit coupling", "program": "dft", "known_error": "In our tests on 11 semiconductors with no atom heavier than tellurium, r²SCAN's split-off energies were typically 5% under the measured ones (in Carrier and Wei, arXiv:cond-mat/0403409), while its gaps are usually too narrow, and its spin splittings have had only one test against measurement (Sakano et al., arXiv:1205.3005)."}, "notes": ["The bands, and so the gap, were made self-consistent with spin–orbit coupling, with no atom moved.", "The crystal has an inversion, which with time reversal keeps every level twofold, so no band's spins are split.", "Coordinates of k are in the reciprocal axes of the conventional cell.", "The remaining notes are on the crystal's structure and ground state.", "In our tests on five chlorides and bromides, the gap in r²SCAN with a U was up to 1.5 eV too narrow."], "structure": {"cell": {"a": 6.138, "b": 7.607, "c": 10.724, "alpha": 107.25, "beta": 91.94, "gamma": 112.27}, "sites": [["Ti", "2i", 0.0733, 0.2366, 0.1461], ["O", "2i", 0.3047, 0.1033, 0.2109], ["S", "2i", 0.3616, 0.0125, 0.3033], ["Cl", "2i", 0.0409, 0.7266, 0.6551], ["Cl", "2i", 0.0457, 0.8117, 0.329], ["Cl", "2i", 0.1794, 0.6757, 0.9426], ["Cl", "2i", 0.2084, 0.119, 0.9352], ["Cl", "2i", 0.4039, 0.5217, 0.198], ["Cl", "2i", 0.4536, 0.2275, 0.4902]], "relaxed_in": "r²SCAN+U+rVV10 (U = 1.4 eV on Ti)", "starting_structure": "a measured one from the Crystallography Open Database"}, "values": {"r²SCAN_gap_without_the_coupling_eV": 2.65, "r²SCAN_gap_with_the_coupling_eV": 2.65, "valence_top_at": "zone-boundary point k = (0, 0.5, −0.5)", "conduction_bottom_at": "near k = (0.25, −0.46, 0.29)", "valence_spin_splitting_meV": 0, "valence_spin_splitting_coefficient_α_eV_Å": 0, "conduction_spin_splitting_meV": 0, "conduction_spin_splitting_coefficient_α_eV_Å": 0}, "ground_state": {"method": "r²SCAN+U+rVV10", "program": "dft", "energy_above_hull_meV_per_atom": 0, "magnetic_order": "none"}, "notes_on_the_results": {"notes": ["Without the coupling, neither edge is a threefold level that lies clear of the other bands, so no split-off energy is given."]}, "run_times": {"this_property": ["r²SCAN single point (18 atoms, 24 k-points): 14 s on 4 vCPUs (Intel Xeon).", "r²SCAN single point (18 atoms, 90 k-points): 13 s on 16 vCPUs (Intel Xeon).", "r²SCAN single point with band energies, 3 runs (18 atoms, 24 k-points): from 13 s (bands at 15 k-points) to 19 s (bands at 115 k-points) on 16 vCPUs (Intel Xeon), summing to 47 s.", "r²SCAN+SOC single point with band energies (18 atoms, 24 k-points, with a search for the band edges over many further k-points): 27 s on 16 vCPUs (Intel Xeon).", "Together these used 24 vCPU-minutes."]}}